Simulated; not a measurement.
{"formula": "Ag2Al3", "space_group": "P-1", "property": "Bader charges", "method": {"name": "r²SCAN, with Bader's analysis of the density", "program": "our DFT code", "known_error": "In our tests on over 100 crystals, our DFT code's and VASP's mean charges of an element differed by 0.01 e in the median, and by about 0.3 e at most, in perchlorates, where our DFT code's match a calculation with all the electrons."}, "notes": ["Sites are numbered by element in the order of the structure's list, and are given only where an element's atoms differ by 0.05 e or more.", "A Bader charge is not an oxidation state: in a salt it's usually smaller, and in an alloy it also counts how the atoms share the space.", "Our own script averages the atoms' charges, and gives any maximum of the density on a bond between two like atoms of a non-metal or metalloid to those atoms.", "Electrons between the atoms, as in an electride, count as an atom's unless the density has a maximum there."], "values": {"mean_charges_e": {"Ag": -0.76, "Al": 0.51}, "charges_of_unlike_sites_e": {"Ag1": -0.67, "Ag2": -0.86, "Al1": 0.52, "Al2": 0.42, "Al3": 0.6}, "mean_basin_volumes_Å3": {"Ag": 20.1, "Al": 14.0}}, "structure": {"cell": {"a": 4.955, "b": 4.975, "c": 7.485, "alpha": 71.72, "beta": 69.94, "gamma": 80.19}, "sites": [["Ag", "2i", 0.1549, 0.2538, 0.4469], ["Ag", "2i", 0.2468, 0.7504, 0.7597], ["Al", "2i", 0.0433, 0.7494, 0.1535], ["Al", "2i", 0.3562, 0.2453, 0.0487], ["Al", "2i", 0.4423, 0.7475, 0.3526]], "relaxed_in": "r²SCAN", "starting_structure": "a calculated one from the Alexandria database"}, "ground_state": {"method": "r²SCAN", "program": "our DFT code", "energy_above_hull_meV_per_atom": 54, "magnetic_order": "none"}, "notes_on_the_results": {"notes": ["The remaining notes are on the crystal's structure and ground state.", "Another structure of this formula, one from Alexandria in space group Immm, lies 31 meV per atom below the crystal."]}, "run_times": {"this_property": ["Our DFT code, r²SCAN single point with Bader charges (10 atoms, 540 k-points): 8 s on 16 vCPUs (AMD EPYC)."]}}